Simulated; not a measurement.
{"formula": "RbSrIrH6", "space_group": "F-43m", "property": "elastic stiffness", "method": {"name": "r²SCAN, from the stresses under strains of about 1% with the atoms relaxed, at 0 K", "program": "dft", "known_error": "In our tests of r²SCAN on semiconductors and insulators without moments, the bulk modulus was typically 6% from the measured one (167 crystals), and the shear modulus 4%, mostly too high (57)."}, "notes": ["The constants are the independent ones, in Voigt's notation.", "The first three moduli are a polycrystal's, as Hill's means of Reuss's and Voigt's bounds, and they give the sound speeds and the Debye temperature. The hydrostatic bulk modulus is a single crystal's, in the limit of zero pressure. The minimum conductivity is Cahill's estimate of what vibrations alone would carry in the same solid fully disordered, at high temperature, and isn't the crystal's.", "An elastically stable crystal can still have unstable vibrations.", "The values leave out spin–orbit coupling.", "The remaining notes are on the crystal's structure and ground state.", "The gap in r²SCAN is typically 20 to 30% too narrow, by our tests.", "With spin–orbit coupling a gap in r²SCAN is usually too narrow, so it needn't be nearer the real one than the gap without."], "values": {"bulk_modulus_GPa": 35.5, "shear_modulus_GPa": 16.4, "young_modulus_GPa": 42.7, "poisson_ratio": 0.3, "elastically_stable": true, "elastic_constants_GPa": {"C11": 61.8, "C12": 22.4, "C44": 14.6}, "density_g_per_cm3": 4.96, "hydrostatic_bulk_modulus_GPa": 35.5, "bulk_modulus_bounds_GPa": [35.5, 35.5], "shear_modulus_bounds_GPa": [16.2, 16.6], "universal_anisotropy_index": 0.12, "bulk_over_shear_modulus": 2.16, "young_moduli_along_x_y_z_GPa": [49.9, 49.9, 49.9], "linear_compressibilities_along_x_y_z_per_TPa": [9.38, 9.38, 9.38], "longitudinal_sound_speed_km_per_s": 3.4, "transverse_sound_speed_km_per_s": 1.82, "mean_sound_speed_km_per_s": 2.03, "debye_temperature_K": 252, "minimum_lattice_thermal_conductivity_W_per_m_K": 0.68}, "structure": {"cell": {"a": 7.922}, "sites": [["Rb", "4a", 0, 0, 0], ["Sr", "4b", 0.5, 0.5, 0.5], ["Ir", "4c", 0.25, 0.25, 0.25], ["H", "24g", 0.0383, 0.25, 0.25]], "relaxed_in": "r²SCAN", "starting_structure": "a calculated one, made by putting other elements into a structure from the Materials Project or the Crystallography Open Database and relaxing it with the learned potential PET-OMat"}, "ground_state": {"method": "r²SCAN", "program": "dft", "energy_above_hull_meV_per_atom": 0, "magnetic_order": "none"}, "run_times": {"this_property": ["r²SCAN relaxation in a fixed cell for the elastic constants, 3 runs (9 atoms, 5×5×5 k-mesh): from 7 s (1 step) to 23 s (4 steps) on 4 vCPUs (Intel Xeon), summing to 52 s."]}}